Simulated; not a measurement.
{"property": "adsorption energy", "adsorbate": "TiBr4", "adsorbate_name": "titanium tetrabromide", "adsorbate_formula": "Br4Ti", "surface": "bare NiAl(110)", "series": ["Adsorption of compounds of Ti on bare NiAl(110), changing the ligands", "Adsorption of TiBr4 on bare silicides and aluminides, changing the compound"], "definition": "The energy of the slab with one adsorbate, less those of the relaxed clean slab and the free adsorbate, so that a negative one means binding. It has no zero-point, thermal or spin–orbit term.", "method": "Plane-wave PAW DFT, with a dipole correction and Gaussian smearing of 0.2 eV, extrapolated to none. r²SCAN+rVV10 relaxed the slabs at a cutoff of 570 eV with a shifted 2×2 mesh, and their energies are single points with a Γ-centred 3×3 mesh. rev-vdW-DF2 and vdW-DF2 each relaxed the lowest structure and its references again, with no search of its own (so a looser form may be lower in it) and with the slab scaled to its own lattice, at 510 eV (570 for vdW-DF2). The free adsorbate is in a box, at Γ with 0.01 eV of smearing. The DFT code's cutoffs are the middle of a smooth edge, and its single points have its search for lower electronic states. The slab's runs have no spin, and that with the adsorbate was tested for a magnetic state.", "slab": "The slab was cut from the bulk crystal, with 4 atomic layers. The lowest 2 are held at the bulk's places. Its cell has 32 Ni and 32 Al, and one adsorbate on one side, which is 1.08 per nm².", "search": "The learned potential PET-MAD with D3 and another learned potential proposed poses from 208 starts and 48 further moves. DFT took a few steps in 10 trials, and went on to relax 2. The search was for the whole molecule, and didn't look for its reactions, whose products may lie much lower. Starts were put in contact, so a barrier may lie between the gas and a structure here.", "known_errors": "Against 16 measured energies of NH₃ and small organic molecules on Cu, Ag, Au and Pt, r²SCAN+rVV10 failed our check. It missed them by 0.22 eV on average (31% of their mean), always binding too strongly, and changes between like cases by 0.22 eV (42%). The other methods' errors in the energies were 11% in rev-vdW-DF2, 34% in vdW-DF2 and 55% in RPBE (4 cases). None of those adsorbates had Br or Ti. Against the RPA on its own structures, on Cu, Ru, Mo and TiN, r²SCAN+rVV10 bound molecules more strongly by 0.42 eV on average (44%, in 38 cases), and atoms and radicals by 0.45 eV (12%, in 17). rev-vdW-DF2 did so by 21% and 13%. In 70 random cases, two searches that were at least as thorough as this one differed by over 0.05 eV in five (by up to 1.2 eV, or about 50%), and in a sixth only one of them found a minimum with the molecule whole. So a lower structure is missed in a few per cent or more. In 25 cases, 1.3 to 2 times the area moved the energy by 0.02 eV on average (1%), and 0.19 at most. On ten metallic faces two more held layers moved CO's and O's energies by 0.06 eV on average (2%), and by 0.13 at most.", "adsorption_energy_eV": {"r²SCAN+rVV10": -1.89, "rev-vdW-DF2": -1.72, "vdW-DF2": -0.68}, "agreement": "The 3 functionals agree on the sign. They span 1.21 eV, or 64% of r²SCAN+rVV10's value.", "log10_of_the_desorption_rate_per_s": {"about": "Only an estimate, which takes the binding energy for the barrier. Its prefactor of 1e16 per second is assumed, and could be off by two or three powers of ten. Each 0.1 eV of error in the energy is about another, and r²SCAN+rVV10 mostly binds too strongly, so the true rate is probably higher, and may lie outside the range. A reaction may come first.", "150 °C": {"r²SCAN+rVV10": -7, "range_over_the_functionals": [-7, 8]}, "300 °C": {"r²SCAN+rVV10": -1, "range_over_the_functionals": [-1, 10]}}, "in_r²SCAN+rVV10": {"geometry": {"about": "A bond here is a distance within 0.4 Å of the sum of two covalent radii, or 0.3 Å with H.", "binding": "Its Ti is bonded to 1 Ni of the surface; 4 of its Br are each bonded to 1 Al of the surface.", "bonds_to_the_surface": {"adsorbate Ti (which had bonds to 4 Br) to surface Ni": {"ang": [2.26], "bond_index_ICOBI": [0.73]}, "adsorbate Br (which had bonds to 1 Ti) to surface Al": {"ang": [2.62, 2.62, 2.62, 2.62], "bond_index_ICOBI": [0.43, 0.43, 0.43, 0.43]}}, "height_of_its_lowest_Ti_over_the_outermost_Al_and_Ni_ang": 2.22, "its_most_changed_bonds_free_and_adsorbed_ang": {"Br–Ti": [[2.32, 2.534], [2.32, 2.533], [2.321, 2.534], [2.321, 2.533]]}, "largest_move_in_the_slab_but_for_H_ang": {"Al": 0.1}, "shortest_distance_to_its_periodic_images_ang": 5.06}, "parts_of_the_energy_eV": {"straining_the_slab": 0.18, "straining_the_adsorbate": 2.94, "between_its_periodic_images_without_the_slab": -0.01, "joining_the_two_in_those_shapes": -5.0}, "rVV10's_term_within_the_whole_eV": -0.68, "bader_charges_e": {"net_on_the_adsorbate's_atoms": -1.03, "at_its_closest_bonds_before_and_after": {"adsorbate Ti (which had bonds to 4 Br)": [1.87, 1.65], "surface Ni": [-1.81, -2.17], "adsorbate Br (which had bonds to 1 Ti)": [-0.47, -0.67], "surface Al": [1.51, 1.76]}}, "dipole_of_the_free_adsorbate_debye": 0.0, "work_function_clean_and_covered_eV": [4.87, 4.85], "d_band_centre_of_the_clean_site_from_the_fermi_level_eV": {"Ni": -1.65}, "vibrations": {"about": "Harmonic and unscaled. The slab is fixed but for atoms bonded to the adsorbate (unless 6.5 or more times as heavy as their partner), so some modes are partly the slab's. The zero-point change is with all of it fixed. The adsorbed list has only modes with over 12% of their kinetic energy on the adsorbate, so it may lack the Al–Br stretching against the surface, in which mostly the slab's lighter atom moves. Modes against the surface are rough, and those under 100 cm⁻¹ aren't listed.", "free_per_cm": [396, 395, 395, 232], "adsorbed_per_cm": [311, 296, 287, 287, 285, 271, 209, 194, 192, 166, 141, 136, 107, 107], "change_of_zero_point_energy_on_adsorption_eV": 0.0}, "other_relaxed_structures": [{"binding": "Its Ti is bonded to 2 Al and 2 Ni of the surface; 1 of its Br is bonded to 1 Ni of the surface; 2 of its Br are each bonded to 1 Al of the surface.", "closest_bonds": ["adsorbate Ti (which had bonds to 4 Br) to surface Ni, 2.36 Å", "adsorbate Br (which had bonds to 1 Ti) to surface Ni, 2.44 Å"], "energy_from_the_same_zero_eV": -1.58}], "structure": {"about": "In Å, from the slab's nearest atom, with z along the outward normal.", "cell_ang": [[11.43, 0.0, 0.0], [-5.715, 8.082, 0.0], [0.0, 0.0, 27.0]], "adsorbate": ["Ti 0.00 0.00 2.26", "Br 1.71 1.79 2.83", "Br -1.70 -1.79 2.83", "Br -1.75 1.74 2.82", "Br 1.75 -1.75 2.82"], "nearest_atoms_of_the_slab": ["Ni 0.00 0.00 0.00", "Al 1.44 2.04 0.24", "Al -1.44 -2.04 0.24", "Al -1.44 2.04 0.23", "Al 1.44 -2.05 0.23", "Ni -2.89 0.00 -0.10", "Ni 2.89 0.00 -0.10", "Al 4.32 -2.03 0.11", "Al -4.32 2.03 0.11", "Al 4.32 2.02 0.11", "Al -4.32 -2.03 0.11", "Ni 2.86 -4.04 -0.10", "Ni -2.86 -4.04 -0.10"]}}, "as_the_other_functionals_relaxed_it": {"rev-vdW-DF2": {"lattice_longer_by_percent": 0.8, "bond_from_its_Ti_to_Ni_ang": 2.28}, "vdW-DF2": {"lattice_longer_by_percent": 2.8, "bond_from_its_Ti_to_Ni_ang": 2.36}}, "orbital_levels_from_the_vacuum_eV": {"about": "An empty level within 1.2 eV of the vacuum is left out.", "r²SCAN+rVV10": {"free_adsorbate": {"highest_filled": -7.85, "lowest_empty": -4.44}}}, "runs_below": "They are those on the slab with its adsorbate, and any that ran out of memory. The references' had like inputs, and are left out with their warnings. The first steps were stopped after six on purpose, which the DFT code can call a failure.", "run_times": ["relaxations with a learned potential, and not DFT (69 atoms): 10 s on one shared H100.", "search for poses with the learned potential PET-MAD-S 1.6.0 and D3 (69 atoms): 862 s on 16 vCPUs (AMD EPYC).", "r²SCAN+rVV10 first steps from several poses in the DFT code, 3 runs (69 atoms): 267 to 553 s each on 8 vCPUs (AMD EPYC, Intel Xeon).", "r²SCAN+rVV10 forces at displaced structures, for vibrations, in the DFT code (69 atoms): 2,295 s on 8 vCPUs (AMD EPYC).", "r²SCAN+rVV10 single point (69 atoms): 532 s on 16 vCPUs (AMD EPYC).", "r²SCAN+rVV10 single point (69 atoms): 330 s on 8 vCPUs (Intel Xeon).", "rev-vdW-DF2 relaxation (69 atoms): 52 s on 8 vCPUs (AMD EPYC).", "rev-vdW-DF2 single point (69 atoms): 44 s on 8 vCPUs (AMD EPYC).", "vdW-DF2 relaxation (69 atoms): 233 s on 8 vCPUs (Intel Xeon).", "vdW-DF2 single point (69 atoms): 123 s on 8 vCPUs (AMD EPYC)."]}